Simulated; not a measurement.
{"formula": "MgCdZn2Te4", "space_group": "I-42m", "property": "point defect", "of": {"defect": "Te vacancy"}, "method": {"name": "HSE06 supercell at one k-point, with the atoms held where r²SCAN+rVV10 left them after a search in PBEsol, and corrected for its size", "program": "VASP 6.6.1, with our DFT code for the band gap and the permittivities, and pydefect 0.10.1 for the correction", "known_error": "Seven anion vacancies' levels were 0.5 eV from measured ones on average."}, "notes": ["Charges from +2 to −4 were calculated, in a supercell of 48 atoms whose images lie 11.7 Å apart. There, at one mean-value k-point, away from Γ, VASP relaxed 21 defect structures with PBEsol, and then, with r²SCAN+rVV10, the best at each charge that the defect held. A relaxation stops, often at its first step in the second functional, once it is predicted to gain under 4 meV more in the first or 8 meV in the second, and that gain is counted. One that runs out of steps may have up to 50 meV left. The size correction (after Kumagai and Oba) uses a static permittivity of 9.5 to 9.6 by axis.", "Only the nearest neighbours are listed, so longer bonds may be left out.", "The remaining notes are on the crystal's structure and ground state.", "The gap in r²SCAN+rVV10 is typically 20 to 30% too narrow, by our tests.", "With spin–orbit coupling a gap in r²SCAN+rVV10 is usually too narrow, so it needn't be nearer the real one than the gap without."], "caution": "Some of these results are doubtful; see the notes after them.", "structure": {"cell": {"a": 6.249, "c": 12.684}, "sites": [["Mg", "2a", 0, 0, 0], ["Cd", "2b", 0, 0, 0.5], ["Zn", "4d", 0, 0.5, 0.25], ["Te", "8i", 0.2469, 0.2469, 0.134]], "relaxed_in": "r²SCAN+rVV10", "starting_structure": "a calculated one from the Alexandria database"}, "values": {"host_band_gap_eV": 2.24, "stable_charges": [2, 0, -2], "transition_levels": [{"charges": "+2/0", "above_valence_band_eV": 1.02, "below_conduction_band_eV": 1.22}, {"charges": "0/-2", "above_valence_band_eV": 2.0, "below_conduction_band_eV": 0.24}]}, "ground_state": {"method": "r²SCAN+rVV10", "program": "our DFT code", "energy_above_hull_meV_per_atom": 17, "magnetic_order": "none"}, "notes_on_the_results": {"notes": ["VASP then ran HSE06 on five of the defect's structures and on the perfect cell, with the atoms held. Those are the states that were stable in r²SCAN or might become so, and the hybrid hasn't tested any other charge. The valence-band top is the perfect cell's highest level, moved by r²SCAN's step from its k-point to the true top, and the gap of 2.2 eV is HSE06's by our DFT code. These values leave out spin–orbit coupling, which narrows the ground state's gap by 0.27 eV.", "As the Fermi level rises through the gap, the defect's charge goes from +2 to 0, then −2. (+2/0) lies 1.02 eV above the valence-band top and 1.22 eV below the conduction-band bottom. It takes more than one electron at once (negative U), and there the charge +1 lies 0.30 eV higher. (0/−2) lies 2.00 eV above the valence-band top and 0.24 eV below the conduction-band bottom. It takes more than one electron at once (negative U), and there the charge −1 lies 0.23 eV higher.", "Counting from the valence-band top, the study from r²SCAN+rVV10's energies, in the same gap, has (+2/0) at 0.86 eV; (0/−2) at 1.84 eV.", "At a charge of +2, its 2 nearest Zn (at first 2.65 Å away) move about 0.7 Å outwards, its nearest Mg (at first 2.77 Å away) moves about 0.6 Å outwards, and its nearest Cd (at first 2.81 Å away) moves about 0.65 Å outwards. At a charge of 0, one Cd atom nearby moves 1.1 Å towards the site, and then has 1 Mg at 2.85 Å and 3 Te at 3.10 to 3.13 Å. At a charge of −2, one Zn atom nearby moves 1.7 Å towards the site, and then has 1 Zn at 2.44 Å, 2 Te at 2.93 Å and 1 Cd at 3.14 Å.", "That near the conduction-band bottom, and at so high a charge, (0/−2) may not lie in the gap at all, given the error of the correction for the cell's size."]}, "run_times": {"this_property": ["Our DFT code, r²SCAN single point, 2 runs (8 atoms): 4 s (36 k-points) and 11 s (147 k-points) on 4 vCPUs.", "Our DFT code, r²SCAN single point with band energies, 2 runs (8 atoms, 36 k-points): 6 s (bands at 17 k-points) and 15 s (bands at 39 k-points) on 4 vCPUs (AMD EPYC).", "Our DFT code, HSE06 single point with band energies (8 atoms, 75 k-points, bands at 3 k-points): 95 s on 16 vCPUs (AMD EPYC).", "Our DFT code, r²SCAN single point with band energies (8 atoms, 75 k-points, bands at 4 k-points): 10 s on 4 vCPUs (AMD EPYC).", "Our DFT code, r²SCAN DFPT Γ-point phonons, permittivity and Born charges with their ground state (8 atoms, 75 k-points, 6×6×6 k-mesh for the density and further k-points of its own for the field's response): 44 s on 16 vCPUs (AMD EPYC).", "pydefect, finite-size charge corrections, 27 runs: 2 to 3 s each on 4 vCPUs (AMD EPYC), summing to 66 s.", "Its runs, timed or not, include those on the perfect crystal, and the semilocal search for the defect's structures."]}}